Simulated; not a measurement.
{"formula": "TmPd2Si2", "space_group": "I4/mmm", "property": "Bader charges", "method": {"name": "r²SCAN, with Bader's analysis of the density", "program": "our DFT code", "known_error": "In our tests on ten compounds of lanthanides with 4f in the core, our DFT code's charge on the lanthanide was 0.03 to 0.08 e higher than VASP's, and no other element's differed by more."}, "notes": ["A Bader charge is not an oxidation state: in a salt it's usually smaller, and in an alloy it also counts how the atoms share the space.", "Our own script averages the atoms' charges, and gives any maximum of the density on a bond between two like atoms of a non-metal or metalloid to those atoms.", "Electrons between the atoms, as in an electride, count as an atom's unless the density has a maximum there.", "The remaining notes are on the crystal's structure and ground state.", "Tm is calculated as trivalent, with its 4f electrons held in the core, so their moment and levels are left out. Its PAW file is pslibrary's, regenerated with an added f projector that was set by agreement with VASP."], "structure": {"cell": {"a": 4.098, "c": 9.902}, "sites": [["Tm", "2a", 0, 0, 0], ["Pd", "4d", 0, 0.5, 0.25], ["Si", "4e", 0, 0, 0.3842]], "relaxed_in": "r²SCAN", "starting_structure": "a calculated one from the Materials Project"}, "values": {"mean_charges_e": {"Tm": 1.72, "Pd": -0.85, "Si": -0.01}, "mean_basin_volumes_Å3": {"Tm": 15.3, "Pd": 18.6, "Si": 15.4}}, "ground_state": {"method": "r²SCAN", "program": "our DFT code", "energy_above_hull_meV_per_atom": 0, "magnetic_order_without_4f_moments": "none"}, "run_times": {"this_property": ["Our DFT code, r²SCAN single point with Bader charges (5 atoms, 1,125 k-points): 16 s on 4 vCPUs (AMD EPYC)."]}}